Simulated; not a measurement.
{"material": "amorphous Be₀.₆Sr₀.₄O₁ on monolayer MoTe₂", "family": "amorphous insulators on monolayer channels", "design": {"channel": "MoTe2", "host": "Be", "guest": "Sr", "share": 0.4, "nitrogen": 0}, "what": "one periodic stack of amorphous Be₀.₆Sr₀.₄O₁ and monolayer MoTe₂, with two interfaces", "formula": "Be51Mo12Sr34H8O89Te24", "method": "A stack is periodic, with one perfect trigonal prismatic sheet of 12 formula units between the two faces of a film of the insulator. The film was melted and quenched alone by the learned potential PET-MAD, with every mass set to 25 u, and four hydrogens on each face, which extra anions balance (two H₂O in an oxide). Restraints kept it within 21 Å, the anions apart, and each hydrogen on an anion near its face. That potential, with D3's dispersion, laid the sheet on the film and set the stack's height. Then r²SCAN+rVV10 relaxed its atoms for up to about eight steps at Γ, and r²SCAN at one other k-point lined up the sheet and the film's middle by the potentials at their atoms. The insulator's edges are medians over 6 cells of the glass alone, which PET-MAD quenched and r²SCAN relaxed. They are from PBE0 with 1/ε∞ of exact exchange, in one snapshot of PET-MAD's zero-point and 300 K vibrations. The sheet is cut from the 2H crystal, as r²SCAN+rVV10 relaxes that. Its edges are the free sheet's in HSE06, each moved as spin–orbit coupling moves r²SCAN's. The code is our DFT code, but for the crystal, the spin–orbit shifts and the glass's ε∞, which are VASP's.", "check_against_measurements": {"summary": "This method failed its check, against 20 barriers for holes by photoemission on MoS₂ and WS₂ of one or more layers. A change of insulator was 1.31 eV off (root mean square), where 0.5 was allowed and predicting no change gives 1.28. The values were 1.0 eV off, and the worst, one each of TiO₂ and ZnO, 2.5 eV. Three changes of channel on silica were 0.95 eV off, against 0.57. Six conduction edges by internal photoemission were from 0.4 eV too low to 1.4 eV too high. These figures are from before hydrogen was tethered to the anions in the melt. The channel's gap, which the barrier for electrons subtracts, is unchecked, as are the density, the permittivity and the bonds.", "properties": {}}, "caveats": ["The barriers rest on the dipoles of the film's faces, which the potential and the assumed amount of hydrogen set, and the standard errors leave that out. The potential feels no long-range field, and nothing keeps a film unpolarised. So a stack's barriers are for the film's middle, between faces whose own can differ by 2 eV. An insulator that is grown on a sheet may meet it quite differently, and its screening of the sheet's gap isn't included.", "A stack has a gap if r²SCAN gives it over 0.3 eV at its one k-point. The others are averaged in, and the mean is unsound if they are the majority.", "By our own rule, a cell is partly crystallised if its cations' strongest Bragg peak is over half a perfect crystal's. Glassy ones have 0.15 to 0.4 of it, and some lie between.", "The hybrid's gaps of these glasses can miss those of real films by about 2 eV either way. Silica's is 9.9 eV against a measured 8.9 (Afanas'ev and Stesmans, 2000).", "The quick quench leaves defects in some films, such as molecules of water, or silicon with under four anions."], "this_stack": {"electron_barrier_ev": 3.237, "hole_barrier_ev": 1.598, "r2scan_gap_at_one_k_point_ev": 0.943}, "mean_of_all_stacks": {"electron_barrier_ev": 3.3, "hole_barrier_ev": 1.53, "percent_with_a_gap": 100.0}, "partly_crystallised": false, "strongest_bragg_peak_of_the_cations": 0.1, "closest_pair_across_without_hydrogen": {"atoms": "Te–Be", "angstrom": 3.01}, "hydrogens_on_no_anion": 0, "oxygens_with_two_or_more_hydrogens": 0, "quench_ps": 15.3, "structure_from_learned_potential": {"lattice_angstrom": [[12.271, 0.0, 0.0], [-6.135, 10.627, 0.0], [0.0, 0.0, 25.806]], "sites_fractional": [["Mo", 0.1658, 0.6629, 0.0575], ["Te", 0.8333, 0.3315, 0.9877], ["Te", 0.8316, 0.33, 0.1285], ["Mo", 0.3325, 0.9976, 0.0582], ["Te", 0.9998, 0.6632, 0.988], ["Te", 0.0006, 0.6627, 0.1275], ["Mo", 0.1673, 0.1625, 0.0587], ["Te", 0.8344, 0.8291, 0.9887], ["Te", 0.8328, 0.83, 0.1278], ["Mo", 0.3307, 0.4954, 0.0575], ["Te", 0.0012, 0.1668, 0.9913], ["Te", 0.9958, 0.1623, 0.1261], ["Mo", 0.4993, 0.8308, 0.0566], ["Te", 0.1655, 0.4971, 0.9881], ["Te", 0.166, 0.4971, 0.1281], ["Mo", 0.4993, 0.3307, 0.0578], ["Te", 0.1659, 0.9949, 0.9894], ["Te", 0.1659, 0.9963, 0.129], ["Mo", 0.667, 0.6638, 0.058], ["Te", 0.3324, 0.3289, 0.9882], ["Te", 0.3335, 0.3309, 0.1275], ["Mo", 0.83, 0.9946, 0.0575], ["Te", 0.4993, 0.6621, 0.9877], ["Te", 0.4988, 0.6624, 0.1254], ["Mo", 0.6669, 0.1644, 0.0577], ["Te", 0.3316, 0.8309, 0.9876], ["Te", 0.3315, 0.8299, 0.126], ["Mo", 0.834, 0.4969, 0.0582], ["Te", 0.4986, 0.1633, 0.9882], ["Te", 0.5001, 0.165, 0.1271], ["Mo", 0.0004, 0.8296, 0.0587], ["Te", 0.6669, 0.4964, 0.9885], ["Te", 0.6669, 0.4973, 0.1276], ["Mo", 0.9985, 0.3335, 0.0584], ["Te", 0.666, 0.9982, 0.9874], ["Te", 0.6651, 0.996, 0.1269], ["O", 0.7052, 0.2623, 0.6603], ["O", 0.4465, 0.8739, 0.4896], ["O", 0.6078, 0.1766, 0.3931], ["O", 0.4501, 0.9535, 0.7193], ["Be", 0.3466, 0.9782, 0.8289], ["Be", 0.9709, 0.8349, 0.5984], ["O", 0.021, 0.6699, 0.7139], ["Be", 0.2255, 0.3573, 0.4329], ["O", 0.228, 0.8994, 0.7222], ["O", 0.9796, 0.9534, 0.7399], ["Be", 0.7826, 0.4917, 0.7981], ["Be", 0.3287, 0.1419, 0.8168], ["O", 0.0315, 0.1928, 0.7567], ["Be", 0.1632, 0.6238, 0.2641], ["Be", 0.8907, 0.5611, 0.7041], ["O", 0.9788, 0.8934, 0.8592], ["O", 0.8561, 0.2101, 0.3114], ["O", 0.1585, 0.3857, 0.3868], ["Be", 0.8537, 0.9069, 0.7642], ["Sr", 0.8972, 0.0337, 0.877], ["O", 0.9426, 0.4061, 0.6794], ["O", 0.3776, 0.1436, 0.6996], ["Sr", 0.576, 0.8998, 0.6581], ["O", 0.2565, 0.5786, 0.2731], ["Be", 0.6848, 0.8666, 0.7971], ["O", 0.8603, 0.857, 0.6054], ["Sr", 0.5147, 0.6233, 0.7458], ["Sr", 0.9898, 0.6867, 0.3391], ["Sr", 0.147, 0.5467, 0.7264], ["O", 0.8835, 0.8084, 0.3557], ["O", 0.8259, 0.9368, 0.4281], ["O", 0.3533, 0.1873, 0.4858], ["O", 0.113, 0.2072, 0.238], ["Be", 0.027, 0.6679, 0.241], ["Be", 0.7661, 0.1876, 0.6863], ["Sr", 0.0552, 0.8196, 0.7868], ["O", 0.4951, 0.9924, 0.2421], ["Sr", 0.0552, 0.3581, 0.2718], ["Sr", 0.7212, 0.1741, 0.576], ["O", 0.6476, 0.738, 0.3622], ["O", 0.5563, 0.4943, 0.5534], ["Be", 0.4656, 0.8792, 0.5523], ["Sr", 0.8473, 0.3652, 0.3696], ["O", 0.8453, 0.4104, 0.5558], ["Be", 0.4468, 0.8582, 0.7663], ["O", 0.544, 0.648, 0.4807], ["Be", 0.3764, 0.0301, 0.7337], ["O", 0.3983, 0.28, 0.8393], ["O", 0.7388, 0.7756, 0.7761], ["O", 0.5234, 0.6801, 0.6515], ["O", 0.4313, 0.177, 0.2833], ["Be", 0.288, 0.196, 0.4362], ["O", 0.3182, 0.4438, 0.4721], ["O", 0.4646, 0.438, 0.2998], ["Sr", 0.9456, 0.0474, 0.6589], ["Sr", 0.5826, 0.3161, 0.7272], ["O", 0.3865, 0.878, 0.8245], ["O", 0.2117, 0.8171, 0.3886], ["O", 0.1311, 0.1272, 0.8844], ["O", 0.8979, 0.5976, 0.8254], ["O", 0.0682, 0.4497, 0.5903], ["Be", 0.8776, 0.3674, 0.7449], ["Sr", 0.3887, 0.0286, 0.445], ["O", 0.0657, 0.8322, 0.6361], ["Be", 0.0344, 0.5705, 0.4583], ["O", 0.1669, 0.2145, 0.4349], ["O", 0.8266, 0.5292, 0.6498], ["Sr", 0.6413, 0.0771, 0.8055], ["O", 0.7615, 0.6727, 0.5095], ["Be", 0.9152, 0.2824, 0.4741], ["O", 0.244, 0.4103, 0.7333], ["Sr", 0.7656, 0.6859, 0.8557], ["O", 0.169, 0.162, 0.6909], ["O", 0.0157, 0.5396, 0.2654], ["Be", 0.3279, 0.8029, 0.6127], ["Be", 0.1651, 0.512, 0.3941], ["O", 0.3203, 0.1521, 0.387], ["Sr", 0.2259, 0.3179, 0.8193], ["O", 0.0631, 0.5538, 0.3946], ["O", 0.6492, 0.4428, 0.8159], ["Sr", 0.7739, 0.8866, 0.5252], ["O", 0.6757, 0.8605, 0.8619], ["O", 0.5781, 0.1295, 0.4991], ["Sr", 0.948, 0.9192, 0.2661], ["Be", 0.1029, 0.9203, 0.5193], ["O", 0.0784, 0.2928, 0.6547], ["O", 0.241, 0.9962, 0.8517], ["Be", 0.0228, 0.3746, 0.6413], ["Be", 0.1595, 0.81, 0.4449], ["O", 0.3535, 0.5048, 0.5836], ["O", 0.1787, 0.7534, 0.2491], ["O", 0.9233, 0.2409, 0.5326], ["O", 0.5185, 0.8402, 0.3261], ["Sr", 0.305, 0.6254, 0.5047], ["O", 0.8868, 0.2047, 0.8367], ["O", 0.424, 0.0934, 0.7921], ["Be", 0.8887, 0.1082, 0.3272], ["Sr", 0.5357, 0.3177, 0.3599], ["Be", 0.8202, 0.0611, 0.433], ["Be", 0.413, 0.4301, 0.5607], ["Be", 0.8634, 0.4336, 0.4957], ["Be", 0.4257, 0.638, 0.6088], ["Be", 0.9815, 0.3439, 0.8344], ["Sr", 0.6348, 0.0652, 0.3173], ["Sr", 0.0609, 0.9905, 0.3952], ["O", 0.1059, 0.4062, 0.8665], ["O", 0.2158, 0.1262, 0.7782], ["O", 0.8126, 0.0026, 0.7846], ["O", 0.3216, 0.7339, 0.7511], ["Be", 0.2734, 0.7496, 0.8063], ["Be", 0.619, 0.6045, 0.5151], ["O", 0.7592, 0.5019, 0.3488], ["Sr", 0.7308, 0.6297, 0.4136], ["Be", 0.5185, 0.4042, 0.8357], ["O", 0.6231, 0.7514, 0.2598], ["Sr", 0.3467, 0.3735, 0.6616], ["O", 0.1594, 0.6979, 0.4709], ["Be", 0.9642, 0.3864, 0.5474], ["O", 0.2335, 0.7513, 0.657], ["Sr", 0.5471, 0.8179, 0.4201], ["Sr", 0.7066, 0.6157, 0.2803], ["Sr", 0.0209, 0.6206, 0.5966], ["Be", 0.1171, 0.995, 0.8674], ["O", 0.3927, 0.7372, 0.5855], ["O", 0.5474, 0.474, 0.6977], ["Sr", 0.2972, 0.9406, 0.302], ["Sr", 0.5749, 0.3309, 0.5041], ["O", 0.9285, 0.7082, 0.25], ["Be", 0.4601, 0.5059, 0.4604], ["O", 0.2942, 0.6342, 0.4042], ["Sr", 0.6855, 0.6161, 0.6333], ["Be", 0.8143, 0.3965, 0.6532], ["Be", 0.084, 0.0935, 0.7493], ["O", 0.9308, 0.2016, 0.4282], ["O", 0.5069, 0.5322, 0.8427], ["Be", 0.6407, 0.8223, 0.3127], ["Be", 0.004, 0.5667, 0.8161], ["Sr", 0.4468, 0.7769, 0.2368], ["Be", 0.3069, 0.8302, 0.7099], ["O", 0.8058, 0.2149, 0.7449], ["Be", 0.5864, 0.0001, 0.4977], ["Sr", 0.1401, 0.3079, 0.5572], ["O", 0.1413, 0.6643, 0.8213], ["O", 0.7936, 0.3087, 0.4606], ["Be", 0.8888, 0.6786, 0.5083], ["O", 0.025, 0.1494, 0.3444], ["Be", 0.6696, 0.1719, 0.4473], ["O", 0.5297, 0.4448, 0.4356], ["O", 0.993, 0.79, 0.5414], ["Sr", 0.4097, 0.5923, 0.3337], ["Be", 0.2772, 0.1693, 0.5343], ["O", 0.1449, 0.9152, 0.4648], ["Be", 0.206, 0.6928, 0.4085], ["Be", 0.1182, 0.79, 0.683], ["Be", 0.1254, 0.2809, 0.7113], ["O", 0.5704, 0.8572, 0.7682], ["O", 0.0146, 0.4462, 0.4879], ["Be", 0.0526, 0.2297, 0.3952], ["O", 0.975, 0.4323, 0.7929], ["Be", 0.7934, 0.865, 0.3698], ["O", 0.7855, 0.9623, 0.3253], ["O", 0.808, 0.4506, 0.7441], ["Sr", 0.2417, 0.1981, 0.3075], ["O", 0.7717, 0.0862, 0.6551], ["O", 0.3999, 0.9356, 0.591], ["Be", 0.2629, 0.1418, 0.7223], ["O", 0.1591, 0.044, 0.5506], ["O", 0.1321, 0.9772, 0.3066], ["O", 0.9039, 0.5773, 0.4751], ["Sr", 0.2727, 0.0179, 0.6248], ["O", 0.619, 0.9506, 0.5525], ["Be", 0.8923, 0.1559, 0.7775], ["O", 0.6905, 0.0427, 0.4503], ["O", 0.3306, 0.2843, 0.5712], ["H", 0.1518, 0.217, 0.2047], ["H", 0.5005, 0.0453, 0.2137], ["H", 0.4534, 0.4024, 0.2657], ["H", 0.4669, 0.1838, 0.2495], ["H", 0.4597, 0.5343, 0.872], ["H", 0.143, 0.4966, 0.8647], ["H", 0.591, 0.8175, 0.8758], ["H", 0.2106, 0.177, 0.9017]]}, "structure_after_r2scan": {"lattice_angstrom": [[12.271, 0.0, 0.0], [-6.135, 10.627, 0.0], [0.0, 0.0, 25.806]], "sites_fractional": [["Mo", 0.1677, 0.6641, 0.0564], ["Te", 0.8176, 0.3322, 0.9837], ["Te", 0.8185, 0.3311, 0.1298], ["Mo", 0.3058, 0.9842, 0.058], ["Te", 0.9851, 0.6623, 0.9927], ["Te", 0.9867, 0.66, 0.1215], ["Mo", 0.1649, 0.163, 0.0579], ["Te", 0.8206, 0.8275, 0.9858], ["Te", 0.8179, 0.8303, 0.13], ["Mo", 0.302, 0.4807, 0.0568], ["Te", 0.9859, 0.1667, 0.9943], ["Te", 0.9809, 0.1652, 0.1194], ["Mo", 0.4862, 0.8471, 0.0558], ["Te", 0.1534, 0.4992, 0.9836], ["Te", 0.1518, 0.4974, 0.1297], ["Mo", 0.4842, 0.3444, 0.0575], ["Te", 0.1507, 0.9941, 0.9869], ["Te", 0.1513, 0.996, 0.1307], ["Mo", 0.6644, 0.6628, 0.0578], ["Te", 0.317, 0.3282, 0.9849], ["Te", 0.3179, 0.3304, 0.13], ["Mo", 0.8032, 0.9813, 0.0561], ["Te", 0.4839, 0.6631, 0.9925], ["Te", 0.4826, 0.6633, 0.1193], ["Mo", 0.6682, 0.1647, 0.0568], ["Te", 0.318, 0.8329, 0.9837], ["Te", 0.3182, 0.83, 0.1285], ["Mo", 0.8029, 0.4826, 0.0573], ["Te", 0.4857, 0.164, 0.993], ["Te", 0.4876, 0.165, 0.1212], ["Mo", 0.985, 0.8406, 0.0586], ["Te", 0.65, 0.4967, 0.9849], ["Te", 0.651, 0.4973, 0.1302], ["Mo", 0.9848, 0.3491, 0.0562], ["Te", 0.6531, 0.999, 0.9834], ["Te", 0.6534, 0.9966, 0.1292], ["O", 0.7146, 0.2691, 0.6575], ["O", 0.4437, 0.8701, 0.4906], ["O", 0.6064, 0.1761, 0.3951], ["O", 0.4586, 0.9562, 0.721], ["Be", 0.3594, 0.9841, 0.8309], ["Be", 0.9767, 0.8381, 0.6003], ["O", 0.027, 0.6744, 0.7158], ["Be", 0.2205, 0.3547, 0.4318], ["O", 0.2366, 0.9041, 0.7238], ["O", 0.9914, 0.9599, 0.7408], ["Be", 0.7913, 0.4952, 0.7982], ["Be", 0.3393, 0.1461, 0.8185], ["O", 0.0426, 0.2003, 0.757], ["Be", 0.1548, 0.6053, 0.2634], ["Be", 0.8973, 0.5643, 0.7038], ["O", 0.9933, 0.8988, 0.8636], ["O", 0.8452, 0.2014, 0.3129], ["O", 0.1529, 0.3825, 0.3854], ["Be", 0.8633, 0.9131, 0.7626], ["Sr", 0.9175, 0.046, 0.8729], ["O", 0.9534, 0.4156, 0.6755], ["O", 0.3873, 0.1476, 0.7006], ["Sr", 0.5818, 0.9043, 0.6567], ["O", 0.2506, 0.5634, 0.2735], ["Be", 0.696, 0.8715, 0.797], ["O", 0.866, 0.8614, 0.6067], ["Sr", 0.5172, 0.6275, 0.7459], ["Sr", 0.985, 0.6809, 0.3394], ["Sr", 0.1578, 0.5521, 0.7236], ["O", 0.8782, 0.8033, 0.3536], ["O", 0.8199, 0.9344, 0.4256], ["O", 0.3478, 0.1826, 0.4833], ["O", 0.0896, 0.1749, 0.2378], ["Be", 0.0196, 0.6512, 0.2412], ["Be", 0.7765, 0.1956, 0.6837], ["Sr", 0.0663, 0.8264, 0.7891], ["O", 0.4838, 0.9771, 0.2358], ["Sr", 0.0513, 0.3401, 0.2776], ["Sr", 0.7268, 0.1751, 0.574], ["O", 0.6411, 0.7329, 0.3615], ["O", 0.5644, 0.4968, 0.554], ["Be", 0.4637, 0.875, 0.5534], ["Sr", 0.8412, 0.3579, 0.3732], ["O", 0.8574, 0.4121, 0.5617], ["Be", 0.455, 0.861, 0.7682], ["O", 0.5423, 0.6454, 0.481], ["Be", 0.3856, 0.0342, 0.7348], ["O", 0.406, 0.2821, 0.8436], ["O", 0.7497, 0.7815, 0.7752], ["O", 0.5263, 0.6821, 0.6524], ["O", 0.4423, 0.16, 0.2871], ["Be", 0.2815, 0.1931, 0.4346], ["O", 0.3145, 0.4414, 0.4707], ["O", 0.4567, 0.4276, 0.2974], ["Sr", 0.9545, 0.0539, 0.6586], ["Sr", 0.5944, 0.3205, 0.7261], ["O", 0.3965, 0.8821, 0.8266], ["O", 0.207, 0.8144, 0.3894], ["O", 0.1507, 0.1372, 0.8863], ["O", 0.9064, 0.6022, 0.8254], ["O", 0.087, 0.4583, 0.5878], ["Be", 0.8871, 0.3745, 0.7433], ["Sr", 0.3864, 0.0264, 0.4432], ["O", 0.0741, 0.8384, 0.638], ["Be", 0.0302, 0.5674, 0.4595], ["O", 0.1601, 0.2115, 0.4345], ["O", 0.8344, 0.5363, 0.6494], ["Sr", 0.6524, 0.0815, 0.8038], ["O", 0.7649, 0.6806, 0.5095], ["Be", 0.9164, 0.2813, 0.4759], ["O", 0.2565, 0.4177, 0.7328], ["Sr", 0.7728, 0.6889, 0.8539], ["O", 0.1793, 0.1676, 0.6924], ["O", 0.008, 0.5224, 0.2642], ["Be", 0.3306, 0.8005, 0.6147], ["Be", 0.1604, 0.5096, 0.3939], ["O", 0.3133, 0.1514, 0.3847], ["Sr", 0.2394, 0.3277, 0.8181], ["O", 0.0579, 0.5513, 0.3953], ["O", 0.6578, 0.444, 0.8176], ["Sr", 0.7778, 0.8915, 0.5262], ["O", 0.695, 0.868, 0.8623], ["O", 0.5711, 0.1246, 0.5005], ["Sr", 0.9468, 0.9163, 0.266], ["Be", 0.1013, 0.9191, 0.5205], ["O", 0.0891, 0.2995, 0.6547], ["O", 0.255, 0.0028, 0.855], ["Be", 0.0364, 0.3831, 0.6391], ["Be", 0.155, 0.8082, 0.4459], ["O", 0.3604, 0.5026, 0.5845], ["O", 0.172, 0.736, 0.2481], ["O", 0.9321, 0.2419, 0.5339], ["O", 0.5114, 0.8382, 0.3255], ["Sr", 0.3013, 0.6221, 0.5055], ["O", 0.8943, 0.2115, 0.8348], ["O", 0.4337, 0.0982, 0.7932], ["Be", 0.8784, 0.0988, 0.3271], ["Sr", 0.5331, 0.3163, 0.3604], ["Be", 0.816, 0.0595, 0.4329], ["Be", 0.4223, 0.4303, 0.5625], ["Be", 0.8628, 0.4315, 0.5005], ["Be", 0.4285, 0.6367, 0.6093], ["Be", 0.9914, 0.3501, 0.8319], ["Sr", 0.6223, 0.0653, 0.3139], ["Sr", 0.0586, 0.9869, 0.3933], ["O", 0.1161, 0.4111, 0.8643], ["O", 0.2262, 0.1312, 0.7798], ["O", 0.8212, 0.0089, 0.7819], ["O", 0.3289, 0.7369, 0.7536], ["Be", 0.2821, 0.7528, 0.8091], ["Be", 0.6218, 0.6075, 0.5158], ["O", 0.7574, 0.4998, 0.3511], ["Sr", 0.7285, 0.6298, 0.4152], ["Be", 0.5269, 0.4068, 0.837], ["O", 0.6099, 0.7393, 0.2598], ["Sr", 0.3585, 0.3748, 0.6623], ["O", 0.1552, 0.6956, 0.4716], ["Be", 0.9759, 0.3895, 0.5483], ["O", 0.2393, 0.751, 0.66], ["Sr", 0.5462, 0.8181, 0.4203], ["Sr", 0.705, 0.6134, 0.283], ["Sr", 0.0315, 0.6272, 0.5983], ["Be", 0.1315, 0.0012, 0.8708], ["O", 0.3921, 0.7334, 0.5862], ["O", 0.5566, 0.4794, 0.7003], ["Sr", 0.2915, 0.9228, 0.3011], ["Sr", 0.5663, 0.3252, 0.5044], ["O", 0.9241, 0.6961, 0.249], ["Be", 0.4577, 0.5044, 0.4604], ["O", 0.2894, 0.6319, 0.4043], ["Sr", 0.6945, 0.6234, 0.635], ["Be", 0.8242, 0.4032, 0.6463], ["Be", 0.0948, 0.1003, 0.7493], ["O", 0.9264, 0.2005, 0.4282], ["O", 0.5145, 0.5349, 0.8423], ["Be", 0.6328, 0.8175, 0.3117], ["Be", 0.0137, 0.5727, 0.8153], ["Sr", 0.4347, 0.7622, 0.2375], ["Be", 0.3141, 0.8333, 0.7118], ["O", 0.8167, 0.2224, 0.7426], ["Be", 0.5818, 0.9966, 0.499], ["Sr", 0.15, 0.3076, 0.5565], ["O", 0.1501, 0.6697, 0.8251], ["O", 0.7894, 0.3044, 0.4663], ["Be", 0.8888, 0.6789, 0.5107], ["O", 0.0182, 0.1444, 0.3435], ["Be", 0.6659, 0.1695, 0.4502], ["O", 0.5264, 0.4427, 0.435], ["O", 0.9953, 0.7881, 0.5439], ["Sr", 0.4054, 0.5845, 0.3364], ["Be", 0.2793, 0.1665, 0.5338], ["O", 0.1386, 0.9131, 0.465], ["Be", 0.201, 0.6899, 0.4096], ["Be", 0.1241, 0.7952, 0.6851], ["Be", 0.1365, 0.2876, 0.711], ["O", 0.5778, 0.8589, 0.7707], ["O", 0.0136, 0.4436, 0.4877], ["Be", 0.0476, 0.2243, 0.3951], ["O", 0.9872, 0.4401, 0.7905], ["Be", 0.7875, 0.8601, 0.3679], ["O", 0.7781, 0.9535, 0.3224], ["O", 0.816, 0.4548, 0.7442], ["Sr", 0.2473, 0.1881, 0.3015], ["O", 0.7795, 0.0907, 0.6536], ["O", 0.4, 0.9325, 0.5928], ["Be", 0.2728, 0.1455, 0.7237], ["O", 0.1597, 0.0442, 0.5515], ["O", 0.1316, 0.9679, 0.3053], ["O", 0.9002, 0.573, 0.4788], ["Sr", 0.2801, 0.0236, 0.6254], ["O", 0.6175, 0.9486, 0.5536], ["Be", 0.9013, 0.1634, 0.7752], ["O", 0.6881, 0.0408, 0.4526], ["O", 0.3432, 0.2828, 0.5706], ["H", 0.1156, 0.1824, 0.2022], ["H", 0.4797, 0.036, 0.2126], ["H", 0.4419, 0.4292, 0.2607], ["H", 0.4759, 0.1804, 0.2525], ["H", 0.4704, 0.5417, 0.8719], ["H", 0.153, 0.5016, 0.8614], ["H", 0.6116, 0.8297, 0.8766], ["H", 0.2414, 0.1883, 0.8904]]}, "definitions": "The barrier for holes is the channel's valence edge less the insulator's, and that for electrons is the insulator's conduction edge less the channel's. By our own rule, the glass's valence edge passes over one filled level for every 20 anions, which in oxides usually puts it 0.2 to 0.7 eV under the highest, and with nitrogen can put it further. Its conduction edge passes over up to as many empty levels that are spread over fewer than ten atoms.", "run_times": ["r²SCAN and HSE06 on the channel in our DFT code, 2 runs (3 to 12 atoms): 17 to 235 s each on 16 vCPUs (AMD EPYC, Intel Xeon).", "melt, quench and vibrations of the glass with PET-MAD, 6 runs (126 atoms): 2,627 to 2,854 s each on 4 vCPUs (AMD EPYC).", "r²SCAN relaxation of the glass in our DFT code, 6 runs (126 atoms): 88 to 241 s each on 16 vCPUs (AMD EPYC).", "levels of the glass in our DFT code, once with HSE06 and twice with dielectric-dependent PBE0, 6 runs (126 atoms): 231 to 379 s each on 16 vCPUs (AMD EPYC).", "melt and quench of the film with PET-MAD, 16 runs (182 atoms): 2,975 to 3,681 s each on 4 vCPUs (AMD EPYC).", "relaxation of the sheet on the film with PET-MAD and D3, 16 runs (218 atoms): 754 to 1,053 s each on 4 vCPUs (AMD EPYC).", "r²SCAN+rVV10 relaxation of the stack in our DFT code, 16 runs (218 atoms): 121 to 629 s each on 16 vCPUs (AMD EPYC, Intel Xeon)."]}